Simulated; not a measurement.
{"formula": "Bi6RuO12", "space_group": "P-1", "property": "magnetic ground state among collinear orders", "method": {"name": "r²SCAN", "program": "dft", "known_error": "On oxides and halides that come out as metals without a U in our tests, it told rightly whether a magnet has a net moment or is an antiferromagnet in 25 of 44, and gave moments to 32 of 38 that have no magnetic order."}, "notes": ["The moments are spins alone, and a site's is that within a sphere whose radius is about 0.4 of its atom's shortest bond. That holds only a third to three quarters of a 4d or 5d ion's spin.", "A label such as O2 counts that element's sites, in the structure's order.", "The values with spin–orbit coupling rest on a further run, with no atom moved and the spins started along c. All the others leave it out.", "Without a U, r²SCAN can turn an insulating oxide or halide with moments into a metal.", "The magnetic orders were compared without spin–orbit coupling, which is strong on Ru, and can change which is lowest.", "r²SCAN can give a metal moments that are too large, or that the real one lacks, and can choose the wrong order."], "caution": "Some of these results are doubtful; see the notes after them.", "structure": {"cell": {"a": 6.677, "b": 6.686, "c": 6.745, "alpha": 98.69, "beta": 101.7, "gamma": 100.14}, "sites": [["Bi", "2i", 0.1476, 0.5865, 0.2908], ["Bi", "2i", 0.2913, 0.143, 0.5837], ["Bi", "2i", 0.4176, 0.7076, 0.8532], ["Ru", "1a", 0, 0, 0], ["O", "2i", 0.0144, 0.7153, 0.935], ["O", "2i", 0.0717, 0.977, 0.2894], ["O", "2i", 0.1748, 0.4159, 0.5426], ["O", "2i", 0.2948, 0.0683, 0.9898], ["O", "2i", 0.4255, 0.5514, 0.1772], ["O", "2i", 0.4413, 0.8004, 0.5584]], "relaxed_in": "r²SCAN", "starting_structure": "a calculated one from the Alexandria database"}, "values": {"magnetic_order": "antiferromagnetic", "kind_of_order_is_decided_in_this_method": true, "net_moment_μB_per_formula_unit": 0.0, "site_moments_μB": {"Ru": [1.06, -1.06], "O2": [0.06, -0.06], "O4": [0.08, -0.08], "O1": [0.05, -0.05]}, "with_spin_orbit": {"sizes_of_spin_moments_μB": {"Ru": 1.04}}, "without_it_on_the_same_k_points": {"sizes_of_spin_moments_μB": {"Ru": 1.06}}, "list_of_orders": [{"order": "parallel spins", "energy_meV_per_magnetic_atom": 0}, {"order": "spins opposed in 1/6 of the Ru–Ru pairs at 6.70 Å", "energy_meV_per_magnetic_atom": 6.9}, {"order": "the ground state's order (spins opposed in 1/3 of the Ru–Ru pairs at 6.70 Å)", "energy_meV_per_magnetic_atom": 18.2}, {"order": "spins opposed in 2/3 of the Ru–Ru pairs at 6.70 Å", "energy_meV_per_magnetic_atom": 41}, {"order": "spins opposed in all of the Ru–Ru pairs at 6.70 Å", "energy_meV_per_magnetic_atom": 58}]}, "ground_state": {"method": "r²SCAN", "program": "dft", "energy_above_hull_meV_per_atom": 25}, "notes_on_the_results": {"notes": ["By their coarse meshes of k-points, the list's energies can be several meV off.", "The crystal's relaxation began in space group R-3 with 19 atoms in the primitive cell, and didn't keep that symmetry.", "Spins are parallel out to 6.68 Å, and opposed in all of the Ru–Ru pairs at 6.74 Å and in all at 8.47 Å. The spins form alternating (001) layers, 6.5 Å apart.", "This is the lowest state found from eight collinear starts. The list's distances and energies, per Ru, are from rougher runs with fewer k-points, on the structure relaxed from parallel spins. With the two compared states relaxed and with the full k-points, this state lies 4.9 meV per Ru below parallel spins. The list leaves out the state without moments, which lies at +337.", "This order ends lower than in the list, after a relaxation that strains the crystal by up to 1.9% and shifts atoms by up to 0.12 Å."]}}